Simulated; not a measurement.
{"formula": "WMoO6", "space_group": "Amm2", "property": "self-trapping of a carrier as a small polaron", "of": {"carrier": "electron"}, "method": {"name": "r²SCAN supercell at one k-point, searched from several distortions in PBEsol, with the carrier's self-interaction avoided by taking its energy from an orbital of the distorted, neutral cell and its forces from a run with a twentieth of it", "program": "VASP 6.6.1, with our DFT code for the permittivities", "known_error": "In 34 cases in oxides and halides, of which only three were free holes, it agreed with measurement on whether a carrier traps itself."}, "notes": ["A starting distortion around a single atom was calculated for Mo and W, and for no other element.", "Only a few of the crystal's bonds and sites were distorted, so a trap elsewhere isn't ruled out.", "The values leave out spin–orbit coupling.", "The remaining notes are on the crystal's structure and ground state.", "The gap in r²SCAN is typically 20 to 30% too narrow, by our tests."], "caution": "Some of these results are doubtful; see the notes after them.", "structure": {"cell": {"a": 7.364, "b": 5.512, "c": 5.559}, "sites": [["W", "2a", 0, 0, 0], ["Mo", "2b", 0.5, 0, 0.1482], ["O", "4c", 0.2509, 0, 0.0693], ["O", "4d", 0, 0.2455, 0.7965], ["O", "4e", 0.5, 0.2443, 0.3425]], "relaxed_in": "r²SCAN", "starting_structure": "a calculated one from the Materials Project"}, "values": {"trapping_energy_eV": 0.0}, "ground_state": {"method": "r²SCAN", "program": "our DFT code", "energy_above_hull_meV_per_atom": 7, "magnetic_order": "none"}, "notes_on_the_results": {"notes": ["The supercell has 64 atoms, and its images lie 10.7 Å apart. In that cell, at one mean-value k-point, away from Γ, VASP relaxed three starting distortions with PBEsol, and then with r²SCAN the lowest that stayed localised and the likeliest that didn't. In r²SCAN, at that k-point, the undistorted cell's lowest empty orbital is 45% on Mo, 40% on W and 15% on O, counting only what lies within spheres about the atoms, which would miss much of it if it is s-like.", "No self-trapped electron was found. PBEsol kept the electron on and around one Mo (one with 6 O neighbours), but in r²SCAN it spread too far to count as localised. So the trapping energy is given as 0. A large polaron, wider than the cell, isn't ruled out.", "Another form of this crystal is 4 meV per atom lower, so this one may be unstable to a distortion that this supercell can't hold."]}, "run_times": {"this_property": ["Our DFT code, r²SCAN single point (8 atoms, 72 k-points): 5 s on 4 vCPUs (AMD EPYC).", "Our DFT code, r²SCAN DFPT Γ-point phonons, permittivity and Born charges with their ground state (8 atoms, 128 k-points, further k-points of its own for the field's response): 18 s on 16 vCPUs (AMD EPYC).", "Our DFT code, r²SCAN DFPT Γ-point phonons with their ground state (8 atoms, 512 k-points): 22 s on 16 vCPUs (AMD EPYC).", "pydefect, finite-size charge corrections, 4 runs: 3 to 4 s each on 4 vCPUs (AMD EPYC), summing to 13 s."]}}